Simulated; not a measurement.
{"formula": "FeSe2", "space_group": "Pnnm", "property": "infrared spectrum", "method": {"name": "r²SCAN, from the harmonic vibrations at Γ and the Born charges", "program": "dft", "known_error": "In our tests of r²SCAN on 200 measured infrared and Raman lines of 41 crystals, half of the frequencies were within 1.6% and nine in ten within 7%, soft ones worst, but no intensity was compared with a measurement."}, "notes": ["By symmetry, the optical modes are 2Ag + 2B1g + B2g + B3g, seen in Raman spectra alone; B1u + 3B2u + 3B3u, seen in infrared spectra alone; and 2Au, seen in neither.", "The lines are at their harmonic, transverse frequencies. Stability away from Γ wasn't calculated. Intensities are areas, averaged over directions and for a mole of the formula as it's written. A relative one has the largest as 100, and is null where symmetry forbids the line. Brackets give the direction of the field that is absorbed. Only the main shares of the kinetic energy are given. A line with no motion named may still stretch bonds."], "values": {"infrared_active_lines": 7, "strongest_line_cm-1": 314, "its_intensity_km_per_mol": 411, "total_intensity_km_per_mol": 1223, "highest_polar_longitudinal_frequency_cm-1": 353, "lines": [{"frequency_cm-1": 153, "symmetry": "Au", "relative_intensity": null, "raman_active": false, "kinetic_energy": "Se 64%, Fe 36%"}, {"frequency_cm-1": 172, "symmetry": "B2u (∥ b)", "relative_intensity": 4, "raman_active": false, "kinetic_energy": "Se 91%"}, {"frequency_cm-1": 187, "symmetry": "B3g", "relative_intensity": null, "raman_active": true, "kinetic_energy": "Se 100%"}, {"frequency_cm-1": 190, "symmetry": "B2g", "relative_intensity": null, "raman_active": true, "kinetic_energy": "Se 100%"}, {"frequency_cm-1": 194, "symmetry": "Ag", "relative_intensity": null, "raman_active": true, "kinetic_energy": "Se 100%"}, {"frequency_cm-1": 216, "symmetry": "B3u (∥ a)", "relative_intensity": 12, "raman_active": false, "kinetic_energy": "Se 93%"}, {"frequency_cm-1": 227, "symmetry": "Ag", "relative_intensity": null, "raman_active": true, "kinetic_energy": "Se 100%"}, {"frequency_cm-1": 243, "symmetry": "B1g", "relative_intensity": null, "raman_active": true, "kinetic_energy": "Se 100%"}, {"frequency_cm-1": 259, "symmetry": "B2u (∥ b)", "relative_intensity": 22, "raman_active": false, "kinetic_energy": "Fe 92%", "motion": "stretches Fe–Se"}, {"frequency_cm-1": 264, "symmetry": "B3u (∥ a)", "relative_intensity": 40, "raman_active": false, "kinetic_energy": "Fe 81%, Se 19%", "motion": "stretches Fe–Se"}, {"frequency_cm-1": 268, "symmetry": "B1g", "relative_intensity": null, "raman_active": true, "kinetic_energy": "Se 100%"}, {"frequency_cm-1": 270, "symmetry": "Au", "relative_intensity": null, "raman_active": false, "kinetic_energy": "Fe 64%, Se 36%", "motion": "stretches Fe–Se"}, {"frequency_cm-1": 299, "symmetry": "B3u (∥ a)", "relative_intensity": 64, "raman_active": false, "kinetic_energy": "Fe 86%", "motion": "stretches Fe–Se"}, {"frequency_cm-1": 314, "symmetry": "B2u (∥ b)", "relative_intensity": 100, "raman_active": false, "kinetic_energy": "Fe 72%, Se 28%", "motion": "stretches Fe–Se"}, {"frequency_cm-1": 317, "symmetry": "B1u (∥ c)", "relative_intensity": 55, "raman_active": false, "kinetic_energy": "Fe 74%, Se 26%", "motion": "stretches Fe–Se"}]}, "structure": {"cell": {"a": 4.783, "b": 5.759, "c": 3.583}, "sites": [["Fe", "2a", 0, 0, 0], ["Se", "4g", 0.2134, 0.3697, 0]], "relaxed_in": "r²SCAN", "starting_structure": "a measured one from the Crystallography Open Database"}, "ground_state": {"method": "r²SCAN", "program": "dft", "energy_above_hull_meV_per_atom": 21, "magnetic_order": "none"}, "notes_on_the_results": {"notes": ["The Born charges, as means over directions and each element's atoms, are −4.05 for Fe and 2.03 for Se.", "The remaining notes are on the crystal's structure and ground state.", "At its size, the gap in r²SCAN is typically 20 to 40% too narrow, by our tests, and can be under half the real one."]}, "run_times": {"this_property": ["r²SCAN DFPT Γ-point phonons, permittivity and Born charges with their ground state (6 atoms, 240 k-points, 960-point k-mesh for the field's response in a reduced basis): 3.4 min on 16 vCPUs (AMD EPYC)."]}}